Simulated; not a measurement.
{"fragment": "TiI4", "formula": "TiI4", "covered_by": "Si*, 12 in the cell, or 8.8 a nm²", "face": "C54-TiSi₂(111)", "about": "Part of a network of reactions for the thermal atomic layer deposition of TiSi2 on itself. The slab was cut from the crystal at rev-vdW-DF2's lattice (a = 4.805, b = 8.267, c = 8.541 Å), and is 6.9 Å thick, with its lowest 42% of atoms held and Si outermost. In rev-vdW-DF2 it had the lowest surface energy of 26 endings of 9 low-index faces that aren't polar, each in its smallest cell, at chemical potentials midway between those of the film's equilibria with its two neighbouring solids. In rev-vdW-DF2's tests of this slab with Cl, CO and an adatom, a finer k-mesh than the energies' moved an energy of adsorption by up to 0.01 eV (1.1%), a wider cell (where the site was the same) by 0.006 eV (0.5%), and more held layers by 0.04 eV (3.5%), where the percentages are of those energies' mean size. The film is taken to be this form of the crystal, though it may grow in another, or be amorphous.", "method": "Plane-wave PAW DFT in our DFT code. rev-vdW-DF2 made the structures and vibrations, from starts that learned potentials proposed, and r²SCAN+rVV10, optB88-vdW and RPBE are single points on those structures. optB88-vdW is close kin to rev-vdW-DF2, so their agreement shows little. RPBE has no dispersion, so it binds large fragments too weakly, to the slab and to each other. A star marks what is adsorbed. Energies are electronic, with no zero-point energy unless they say so. PET-MAD ran with D3 dispersion. The slab is Ti24Si48, with its lowest 30 atoms held, in a cell of 1.36 nm² by 27.5 Å, with a dipole correction. Its k-mesh is 2×2 shifted for structures and 3×3 for energies, which are extrapolated from a Gaussian smearing of 0.2 eV. Each energy had a search for lower electronic states. rev-vdW-DF2's also tested for a magnet, and the other methods have spin only where it found one. In a bond or a structure the slab's atoms are marked (s) and the layer's (l), and z is from the slab's highest atom under the layer alone. Atoms count as bonded within 1.22 times the sum of their covalent radii plus 0.1 Å, and hollows of different stacking aren't told apart. Wavenumbers are with the slab held still, so by the reduced mass the stretch of a bond to one of its atoms is too low, by up to about half where that atom is much the lighter. The layer is held still too, so the stretch of a heavy atom's bond to one of its light atoms can be several times too low. The layer serves as the surface. Its atoms stay near their places in the lowest arrangement found in which all touch the slab, and none of the slab's moves by over about 1.8 Å. Each energy is taken against that layer alone. Whatever the equation names is added to the whole layer. Whether such a layer would form, or last at a process's temperature, isn't tested here.", "the_layer_alone_in_rev-vdW-DF2": {"copies_by_their_bonds": {"Si to 4 Si and 2 Ti": 6, "Si to 2 Si and 1 Ti": 6}, "contacts_of_bonding_length_between_copies": {"Si–Si": 12}, "it_rebuilds_the_face": "It moves atoms of the slab by up to about 1.2 Å."}, "known_errors": ["Against 9 binding energies of H, O and small molecules on Ru, Rh and Ir, derived from measurements, the mean absolute error was 0.33 eV (29% of the mean size) in rev-vdW-DF2, 0.49 (43%) in r²SCAN+rVV10, 0.33 (29%) in optB88-vdW and 0.29 (25%) in RPBE. In rev-vdW-DF2, all of them were too strong. RPBE's error is mostly that of NH₃ and two alkanes, which it binds too weakly or not at all. In rev-vdW-DF2, 7 differences between them of over 0.2 eV (0.61 on average) were 25% off, and 100% had the right sign. So rev-vdW-DF2 missed our pass mark (0.2 eV and 25%, with differences under 50% off and 85% right in sign). Trends between faces are barely tested. No measured case had a halogen, a precursor or a large ligand, or was on Mo or a compound.", "In all 26 whole reactions that were checked against tabulated enthalpies (of metal halides, carbonyls and RuO₄), all four methods put the way from the gaseous precursor to the film too far uphill, by a mean 1.6 to 1.9 eV a molecule (47% to 57% of the mean size). Their spread doesn't show this error, and how it's shared among the steps is unknown.", "That check is of clean faces. Among spectators only two values were checked, water's binding among O on Ru and CO's barrier to burning among O on Rh (with 0.44 of a layer, against the measured 0.5), and the mean absolute error was 0.18 eV (20% of the mean size) in rev-vdW-DF2, 0.33 (37%) in r²SCAN+rVV10, 0.18 (21%) in optB88-vdW and 0.27 (30%) in RPBE. These are too few for a pass.", "A lower arrangement may exist. A fragment that is no step's reactant has seldom had such a start.", "Of 161 random states and tops on covered faces, a search twice as long from another seed found one lower by over 0.1 eV for 29 (18%), by 1.12 eV at most, and only a higher one for 25. It found one for 1 of the 2 that had none.", "In 14 random cases with no spin in the narrower cells, VASP's r²SCAN+rVV10 gave the saddles' heights over their two ends within 0.008 eV of this program's on average (1.0% of their mean size), and 0.04 eV at worst."], "search": "The learned potential PET-MAD relaxed 112 starts, and then 96 changes to the lowest. The starts brought the free molecule down onto the layer, and as that could bond its centre to the surface, 72 more were docked. Another learned potential relaxed the lowest again, with more starts. DFT relaxed 5 of the proposed structures.", "reaction": "TiI4(g) → TiI4*", "its_energy_eV": {"covered": {"rev-vdW-DF2": -0.93, "r²SCAN+rVV10": -0.92, "optB88-vdW": -1.03, "RPBE": 0.42, "range": "1.45 eV, 176% of their mean size (0.11 eV without RPBE)", "signs": "differ, but only by RPBE's"}, "clean": {"rev-vdW-DF2": -1.5, "r²SCAN+rVV10": -1.43, "optB88-vdW": -1.44, "RPBE": 0.15}}, "rise_from_the_clean_face_eV": {"rev-vdW-DF2": 0.57, "r²SCAN+rVV10": 0.51, "optB88-vdW": 0.4, "RPBE": 0.28, "range": "0.29 eV, 66% of their mean size (0.17 eV without RPBE)", "signs": "agree"}, "in_rev-vdW-DF2": {"bonded": "Ti to 1 Si", "bonded_on_the_clean_face": "Ti to 2 Si; I to 1 Si and 1 Ti (×2); I to 1 Si", "bonds_to_the_slab_Å": {"Ti1–Si(l)": [2.79]}, "own_bonds_Å": {"Ti1–I2": 2.63, "Ti1–I3": 2.59, "Ti1–I4": 2.6, "Ti1–I5": 2.61}, "bader_charge_e": -0.13, "bader_charges_e": {"Ti1": 1.53, "I2": -0.43, "I3": -0.39, "I4": -0.42, "I5": -0.41}, "work_function_eV": {"the_layer_alone": 5.03, "with_it": 5.41}, "wavenumbers_cm-1": "11 15 21 21 28 41 54 55 67 70 83 139 267 271 275", "structure_Å": "Ti1 0.00 0.00 3.94; I2 -2.23 1.33 3.52; I3 -0.17 -0.11 6.52; I4 2.31 1.17 3.68; I5 0.14 -2.56 3.45; Si(l) -0.05 0.04 1.15"}, "doubts": ["Some of these results are doubtful; see the notes after them."], "notes_on_the_results": {"doubts": ["In rev-vdW-DF2 2 of 5 starts of TiI4* on the clean face didn't stay as they were. The lowest of those became TiI3* + I*, 0.71 eV below the given state, which may be short-lived."]}, "run_times": ["a search for a fragment's layers with the learned potential PET-MAD (102 atoms): 2,171 s on 16 vCPUs (AMD EPYC).", "anneals by molecular dynamics, and relaxations with a learned potential, and not DFT (84 atoms): 143 s on one shared H100.", "relaxations with a learned potential, and not DFT, 2 runs (84 to 89 atoms): 1 to 21 s each on one shared H100.", "rev-vdW-DF2 relaxation of a slab in our DFT code, 7 runs (84 to 89 atoms): 62 to 305 s each on 16 vCPUs (AMD EPYC, Intel Xeon).", "rev-vdW-DF2 single point on a slab in our DFT code, with a search for lower electronic states, 4 runs (84 to 89 atoms): 19 to 460 s each on 16 vCPUs (AMD EPYC, Intel Xeon).", "a search for a fragment's poses with the learned potential PET-MAD (89 atoms): 1,586 s on 16 vCPUs (Intel Xeon).", "r²SCAN+rVV10 single point on a slab in our DFT code, with a search for lower electronic states, 2 runs (84 to 89 atoms): 252 to 263 s each on 16 vCPUs (Intel Xeon).", "optB88-vdW single point on a slab in our DFT code, with a search for lower electronic states, 2 runs (84 to 89 atoms): 48 to 55 s each on 16 vCPUs (AMD EPYC).", "RPBE single point on a slab in our DFT code, with a search for lower electronic states, 2 runs (84 to 89 atoms): 47 to 83 s each on 16 vCPUs (Intel Xeon).", "rev-vdW-DF2 force constants of an adsorbate by finite differences in our DFT code (89 atoms): 523 s on 16 vCPUs (Intel Xeon)."]}